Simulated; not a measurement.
{"formula": "Sc6Rh5Au", "space_group": "Cmmm", "property": "optical response and colour of a metal", "method": {"name": "r²SCAN", "program": "dft", "known_error": "In our tests on 21 metals, its reflectance near 633 nm missed the measured one by 4 percentage points in the median, but by 19 to 28 in copper, TiN and AuAl₂, and in an earlier test by 38 in VN."}, "notes": ["The spectrum is that of independent particles, without local fields or spin–orbit coupling. The free electrons' damping isn't calculated, but taken as 0.1 eV. The transitions between bands are smeared by 0.1 eV, and their lifetimes, which would smooth peaks and dips, are left out.", "A reflectance is a flat surface's at normal incidence, and the colour is that of its mirror reflection in daylight. They and ε are means over polarisations. The film is free-standing and has that mean ε, and the sunlight is AM1.5G. The sphere is far smaller than the wavelength, and a value for a range is a mean over photon energy. The dip is the lowest clear local minimum from 390 to 750 nm, and its place is only rough.", "The lowest plasmon is taken as the first energy at which ε₁ rises through zero with an ε₂ under 2, or under 5 if that zero is sharp. The strongest peak of energy loss can lie far higher. Over 8 eV ε₁ often grazes zero, so the plasmon can be many eV wide, and another zero could have counted. Its energy hasn't been tested against measurement."], "values": {"unscreened_plasma_energy_of_free_electrons_eV": 4.84, "least_unscreened_plasma_energy_over_polarisations_eV": 4.33, "polarisation_of_plasmon_and_onset": "along a", "lowest_plasmon_eV": 11.41, "interband_onset_eV": null, "reflectance_percent": {"450 nm": 29, "550 nm": 42, "633 nm": 55, "650 nm": 57}, "permittivity_at_633_nm": {"ε1": -5.0, "ε2": 9.3}, "dip_in_reflectance": {"wavelength_nm": 430, "reflectance_percent": 29}, "interband_ε2": {"0.5 eV": 103, "0.75 eV": 38, "1 eV": 23, "1.25 eV": 15, "1.5 eV": 12, "2 eV": 8.7, "3 eV": 6.7, "5 eV": 12}, "plasmonic_quality_−ε1/ε2_at_633_nm": 0.53, "colour_CIELAB": {"L*": 71, "a*": 9, "b*": 18, "C*": 20}, "sunlight_absorbed_by_an_opaque_piece_percent": 40, "daylight_through_a_10_nm_film_percent": 50, "width_of_hyperbolic_range_eV": 0.0, "absorption_of_a_small_sphere_in_water_um2_per_um3": {"400 to 700 nm": 23, "700 to 1350 nm": 6.5}, "mean_interband_ε2_from_800_to_2500_nm": 31}, "structure": {"cell": {"a": 4.598, "b": 13.789, "c": 6.443}, "sites": [["Sc", "4k", 0, 0, 0.2432], ["Sc", "8n", 0, 0.3303, 0.248], ["Rh", "2b", 0.5, 0, 0], ["Rh", "4i", 0, 0.1661, 0], ["Rh", "4j", 0, 0.1671, 0.5], ["Au", "2c", 0.5, 0, 0.5]], "relaxed_in": "r²SCAN", "starting_structure": "a calculated one from the Alexandria database"}, "ground_state": {"method": "r²SCAN", "program": "dft", "energy_above_hull_meV_per_atom": 35, "magnetic_order": "none"}, "notes_on_the_results": {"notes": ["The free electrons' plasma energy is 4.84 eV (5.2 along a, 5.0 along b and 4.3 along c). The plasmon is given for light polarised along a, where the crystal conducts best. That polarisation's ε₁ first rises through zero at 2.38 eV, but with an ε₂ of 5.9 that is too damped to count as a plasmon. The lowest zero that is sharp, or has little loss, is the plasmon at 11.41 eV.", "Up to 8 eV, the mean ε₂ of the transitions between bands has a local peak of 21 at 4.4 eV. For light polarised along a, the ε₂ of the transitions between bands is already over 1 at 0.3 eV, the lowest energy that is looked at, so no onset is given. A clear window, in which it stays under 1 just above the plasmon, is looked for only where the plasmon lies under 5 eV.", "Between 0.5 and 5 eV, a small sphere of it in water absorbs with its most prominent peak at 2.28 eV, where its cross-section for each volume is 33 μm² per μm³ and ε is −1.4 + 6.4i for the polarisation that absorbs most. By 5 eV that cross-section has risen further, to 45. The sphere's plasmon needs ε₁ near −3.5 and a small ε₂."]}, "run_times": {"this_property": ["r²SCAN single point with independent-particle optics (12 atoms, 320 k-points, 80-point k-mesh for the optics, 203 bands, k·p interpolation between the k-points): 2.6 min on 4 vCPUs (AMD EPYC)."]}}